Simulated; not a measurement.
{"formula": "Si2CN4", "space_group": "Aea2", "property": "a dopant's or impurity's charge states, levels and formation energy", "of": {"defect": "Ir on C's site"}, "series": ["Guests on C's site in Si2CN4 (Aea2)", "Ir on C's site in different crystals"], "results": {"r²SCAN": {"method": {"name": "r²SCAN supercell at one k-point, searched from several starting structures in PBEsol, corrected for its size, and set against HSE06's band edges, with the energies of the states that are stable or nearly so from a larger supercell of 168 atoms", "program": "VASP 6.6.1 for the supercells and the alignment of the band edges, and our DFT code for the host's permittivities, gap in HSE06 and competing phases, with our own scripts for the search, the relaxations and the size correction", "known_error": "As it's run here, against 33 measured levels of 4d and 5d metals on a site (21 in Si or Ge), this method was 0.18 eV off on average, or 14% of the gap (35% at worst), and mostly too high, where guessing mid-gap is 26% off. Any that it didn't find in the gap (5) count as at its edge. That passed our mark. The tests of the method as it's run here weren't blind: the calculation, and our rules for which values count, were refined after results on those cases had been seen, though nothing was fitted to them. Formation energies were checked only for 8 interstitial 3d metals in Si, and were 0.43 eV (16%) from measured ones on average, and mostly too low.", "formation_energies": "They are VASP's, all lowered by 0.11 eV, which is our DFT code's difference from it on single points at a charge of −1, each with its own elements. That is because VASP's PAW files here are lighter."}, "values": {"host_band_gap_in_HSE06_eV": 5.77, "stable_charges": [2, 1, 0, -1, -2, -4], "further_charges_may_be_stable": true, "transition_levels": [{"charges": "+2/+1", "above_valence_band_eV": 0.1, "below_conduction_band_eV": 5.67}, {"charges": "+1/0", "above_valence_band_eV": 1.69, "below_conduction_band_eV": 4.08}, {"charges": "0/-1", "above_valence_band_eV": 2.56, "below_conduction_band_eV": 3.21}, {"charges": "-1/-2", "above_valence_band_eV": 4.1, "below_conduction_band_eV": 1.67}, {"charges": "-2/-4", "above_valence_band_eV": 5.5, "below_conduction_band_eV": 0.27}], "formation_energy_with_fermi_level_at_valence_band_top_eV": {"+3": 3.98, "+2": 3.38, "+1": 3.49, "0": 5.18, "-1": 7.74, "-2": 11.84, "-3": 17.37, "-4": 22.84, "-5": 29.57}, "formation_energy_with_fermi_level_in_mid_gap_eV": 4.85, "growth_for_these_energies": {"chemical_potentials_from_elements_at_0_K_eV": {"Ir": 0.0, "C": 0.0}, "in_equilibrium_with": ["the phases into which the crystal would decompose, in its place", "elemental C", "elemental Ir"]}, "unpaired_electrons": {"+2": 1, "+1": 0, "0": 1, "-1": 0, "-2": 1, "-4": 1}, "capture_of_a_carrier": {"charge_before": 0, "captures": "electron", "zero_phonon_line_eV": 3.21, "relaxation_energy_eV": 0.82, "mean_phonon_energy_meV": null, "huang_rhys_factor": null, "classical_barrier_to_nonradiative_capture_eV": null, "emission_peak_if_radiative_eV": 2.39, "emission_width_at_300_K_eV": 0.68}}, "bader_charges": {"method": "Bader's partition of r²SCAN's density in our DFT code, on VASP's structures and spins, in units of e. They are usually much smaller than formal charges.", "by_the_cell's_charge": {"+2": {"guest": 1.39, "atom_that_it_replaces": 1.94, "nearest_neighbours": [{"element": "N", "count": 2, "mean_charge": -1.01, "in_the_perfect_crystal": -1.81}]}, "+1": {"guest": 1.28, "atom_that_it_replaces": 1.94, "nearest_neighbours": [{"element": "N", "count": 2, "mean_charge": -1.2, "in_the_perfect_crystal": -1.81}]}, "0": {"guest": 1.23, "atom_that_it_replaces": 1.94, "nearest_neighbours": [{"element": "C", "count": 1, "mean_charge": 1.29, "in_the_perfect_crystal": 1.94}, {"element": "N", "count": 3, "mean_charge": -1.38, "in_the_perfect_crystal": -1.81}]}, "−1": {"guest": 0.47, "atom_that_it_replaces": 1.94, "nearest_neighbours": [{"element": "N", "count": 2, "mean_charge": -1.25, "in_the_perfect_crystal": -1.81}]}, "−2": {"guest": 0.9, "atom_that_it_replaces": 1.94, "nearest_neighbours": [{"element": "C", "count": 1, "mean_charge": 1.15, "in_the_perfect_crystal": 1.94}, {"element": "N", "count": 2, "mean_charge": -1.58, "in_the_perfect_crystal": -1.81}]}, "−4": {"guest": 0.84, "atom_that_it_replaces": 1.94, "nearest_neighbours": [{"element": "C", "count": 2, "mean_charge": 1.19, "in_the_perfect_crystal": 1.94}, {"element": "N", "count": 3, "mean_charge": -1.84, "in_the_perfect_crystal": -1.81}]}}}, "second_code": {"method": "Our DFT code repeated the stable states in r²SCAN as single points on VASP's structures and spins, with its own PAW files and its own energies of the elements. It then searched each for a lower electronic state, with the spin free and the atoms held. The structures, the band edges, any change in a larger supercell and any hydrogen-like estimate are taken from the first calculation, so those aren't checked.", "levels_above_valence_band": {"(+2/+1)": {"VASP_eV": 0.1, "dft_eV": 0.12, "difference_as_percent_of_the_gap": 0.3}, "(+1/0)": {"VASP_eV": 1.69, "dft_eV": 1.77, "difference_as_percent_of_the_gap": 1.3}, "(0/−1)": {"VASP_eV": 2.56, "dft_eV": 2.56, "difference_as_percent_of_the_gap": 0.0}, "(−1/−2)": {"VASP_eV": 4.1, "dft_eV": 4.08, "difference_as_percent_of_the_gap": -0.4}, "(−2/−4)": {"VASP_eV": 5.5, "dft_eV": 5.56, "difference_as_percent_of_the_gap": 1.0}}, "formation_energy_from_the_elements_in_mid_gap": {"VASP_eV": 4.96, "dft_eV": 4.86, "difference_as_percent": -2.2}, "search_by_charge": {"+2": "It found no state more than 0.05 eV lower.", "+1": "It found no state more than 0.05 eV lower.", "0": "It found no state more than 0.05 eV lower.", "−1": "It found no state more than 0.05 eV lower.", "−2": "It found no state more than 0.05 eV lower.", "−4": "It found no state more than 0.05 eV lower."}}, "g0w0": {"method": "Our DFT code ran G₀W₀ from r²SCAN, without spin–orbit coupling, on the host's own cell, with a k-mesh of 3×3×3, and on the defect's closed shells, with the supercell's 84 sites and one k-point. A closed shell's quasiparticle gives the level with the atoms held, and our own code corrects that for the cell's size, taking its charge as a point. VASP's energy of the relaxation that follows is added where an electron leaves, and subtracted where one arrives. A level that takes several electrons at once is the mean of its steps. These levels weren't converged in the cell's size or checked against measurements, and a d or f level can depend strongly on the functional from which G₀W₀ starts.", "host's_gap_eV": 7.07, "levels": {"(+2/+1)": {"r²SCAN's_level_as_percent_of_HSE06's_gap": 2, "G₀W₀'s_level_above_its_valence_band_eV": 0.23, "as_percent_of_its_gap": 3, "steps": [{"from_charge": 1, "to_charge": 2, "G₀W₀'s_level_with_the_atoms_held_eV": -0.1, "r²SCAN's_relaxation_energy_eV": 0.3, "change_in_a_larger_supercell_eV": 0.03}]}, "(+1/0)": {"r²SCAN's_level_as_percent_of_HSE06's_gap": 29, "G₀W₀'s_level_above_its_valence_band_eV": 2.11, "as_percent_of_its_gap": 30, "steps": [{"from_charge": 1, "to_charge": 0, "G₀W₀'s_level_with_the_atoms_held_eV": 3.15, "r²SCAN's_relaxation_energy_eV": 1.02, "change_in_a_larger_supercell_eV": -0.02}]}, "(0/−1)": {"r²SCAN's_level_as_percent_of_HSE06's_gap": 44, "G₀W₀'s_level_above_its_valence_band_eV": 3.02, "as_percent_of_its_gap": 43, "steps": [{"from_charge": -1, "to_charge": 0, "G₀W₀'s_level_with_the_atoms_held_eV": 1.4, "r²SCAN's_relaxation_energy_eV": 1.53, "change_in_a_larger_supercell_eV": 0.09}]}, "(−1/−2)": {"r²SCAN's_level_as_percent_of_HSE06's_gap": 71, "G₀W₀'s_level_above_its_valence_band_eV": 4.69, "as_percent_of_its_gap": 66, "steps": [{"from_charge": -1, "to_charge": -2, "G₀W₀'s_level_with_the_atoms_held_eV": 6.01, "r²SCAN's_relaxation_energy_eV": 1.33}]}}}}, "HSE06": {"method": {"name": "HSE06 supercell at one k-point, with the atoms relaxed from where r²SCAN left them after a search in PBEsol, and also from where the other hybrid did, and from its own state with a further hole, and corrected for its size, with r²SCAN's changes of energy in a larger supercell of 168 atoms", "program": "Our DFT code, after the semilocal runs in VASP 6.6.1, with our own scripts for the search, the relaxations and the size correction", "known_error": "As it's run here, against 33 measured levels of 4d and 5d metals on a site (21 in Si or Ge), this method was 0.12 eV off on average, or 10% of the gap (32% at worst), and mostly too high, where guessing mid-gap is 26% off. Any that it didn't find in the gap (6) count as at its edge. That passed our mark. The tests of the method as it's run here weren't blind: the calculation, and our rules for which values count, were refined after results on those cases had been seen, though nothing was fitted to them."}, "values": {"host_band_gap_eV": 5.78, "stable_charges": [1, 0, -1, -2, -3, -4], "transition_levels": [{"charges": "+1/0", "above_valence_band_eV": 1.85, "below_conduction_band_eV": 3.93}, {"charges": "0/-1", "above_valence_band_eV": 2.36, "below_conduction_band_eV": 3.42}, {"charges": "-1/-2", "above_valence_band_eV": 4.16, "below_conduction_band_eV": 1.63}, {"charges": "-2/-3", "above_valence_band_eV": 5.46, "below_conduction_band_eV": 0.33}, {"charges": "-3/-4", "above_valence_band_eV": 5.58, "below_conduction_band_eV": 0.2}], "capture_of_a_carrier": {"charge_before": 0, "captures": "electron", "zero_phonon_line_eV": 3.42, "relaxation_energy_eV": 0.93, "mean_phonon_energy_meV": null, "huang_rhys_factor": null, "classical_barrier_to_nonradiative_capture_eV": null, "emission_peak_if_radiative_eV": 2.48, "emission_width_at_300_K_eV": null}}}, "DD-RSH-CAM": {"method": {"name": "DD-RSH-CAM supercell at one k-point, with the atoms relaxed from where r²SCAN left them after a search in PBEsol, and also from where the other hybrid did, and from its own state with a further hole, and corrected for its size, with r²SCAN's changes of energy in a larger supercell of 168 atoms", "program": "Our DFT code, after the semilocal runs in VASP 6.6.1, with our own scripts for the search, the relaxations and the size correction", "known_error": "As it's run here, against 31 measured levels of 4d and 5d metals on a site (21 in Si or Ge), this method was 0.17 eV off on average, or 13% of the gap (32% at worst), and mostly too high, where guessing mid-gap is 25% off. Any that it didn't find in the gap (6) count as at its edge. That passed our mark. It gave no value for 2 more. The tests of the method as it's run here weren't blind: the calculation, and our rules for which values count, were refined after results on those cases had been seen, though nothing was fitted to them."}, "values": {"host_band_gap_eV": 7.46, "stable_charges": [2, 1, 0, -1, -2, -3, -4], "transition_levels": [{"charges": "+2/+1", "above_valence_band_eV": 0.55, "below_conduction_band_eV": 6.91}, {"charges": "+1/0", "above_valence_band_eV": 2.64, "below_conduction_band_eV": 4.81}, {"charges": "0/-1", "above_valence_band_eV": 3.56, "below_conduction_band_eV": 3.89}, {"charges": "-1/-2", "above_valence_band_eV": 4.96, "below_conduction_band_eV": 2.5}, {"charges": "-2/-3", "above_valence_band_eV": 6.19, "below_conduction_band_eV": 1.27}, {"charges": "-3/-4", "above_valence_band_eV": 7.02, "below_conduction_band_eV": 0.44}], "capture_of_a_carrier": {"charge_before": -2, "captures": "hole", "zero_phonon_line_eV": 4.96, "relaxation_energy_eV": 1.15, "mean_phonon_energy_meV": null, "huang_rhys_factor": null, "classical_barrier_to_nonradiative_capture_eV": null, "emission_peak_if_radiative_eV": 3.81, "emission_width_at_300_K_eV": null}}}}, "agreement": "The functionals r²SCAN, HSE06 and DD-RSH-CAM agree that this defect can turn positive (a donor level) or negative (an acceptor level), but not on its charges: in r²SCAN it is stable at a charge of +2, +1, 0, −1, −2 and −4; in HSE06 at +1, 0, −1, −2, −3 and −4; in DD-RSH-CAM at +2, +1, 0, −1, −2, −3 and −4. A level counts here however deep it is, and needn't dope the crystal. Further charges may be stable in r²SCAN. Of the levels that can be compared, (−2/−3) differs most: HSE06 and DD-RSH-CAM put it 94% and 83% of the way up their gaps, and differ by 11% of the gap. These results aren't independent: the hybrids start from r²SCAN's structures and spins, from each other's, or from their own with a further hole, and try no other charge, and r²SCAN takes HSE06's band edges. At a charge of 0 the two hybrids ended in different structures. Each tried the other's only where its notes say so, and no value of r²SCAN's comes from either. At a charge of 0 their spins differ, with a net moment of 1 μB in r²SCAN, 1 μB in HSE06 and 3 μB in DD-RSH-CAM.", "formation_energy_from_the_elements_in_mid_gap": {"about": "The guest comes from its element at 0 K, and any atom that it replaces returns to its own, so no compound limits their chemical potentials. The Fermi level is in the middle of HSE06's gap, and each method has its own lowest charge there. The elements have r²SCAN's structures and magnetic orders in each method, but for weak moments and moves worth under 0.05 eV, and any change that r²SCAN found in a larger supercell is added in each, unless the notes on HSE06 say otherwise. Unless it's noted otherwise, the r²SCAN and rev-vdW-DF2 values are VASP's, shifted by our DFT code's difference from it on single points in r²SCAN. The HSE06 value comes from the same code and supercells as its levels, with no dispersion forces. The rev-vdW-DF2 value comes from single points in VASP on r²SCAN's structures and spins, at each charge within 0.5 eV of the lowest in r²SCAN. HSE06's and rev-vdW-DF2's formation energies haven't been checked against measurements. HSE06's value rests on elemental Ir, and a hybrid is poorly suited to a metal with partly filled d bands.", "r²SCAN": {"program": "VASP, shifted towards our DFT code", "charge": -1, "energy_eV": 4.86}, "HSE06": {"program": "our DFT code", "charge": -1, "energy_eV": 4.93, "by_charge_with_fermi_level_at_valence_band_top_eV": {"+1": 3.61, "0": 5.46, "−1": 7.82, "−2": 11.98, "−3": 17.43, "−4": 23.01}}, "rev-vdW-DF2": {"program": "VASP, shifted towards our DFT code", "charge": -1, "energy_eV": 4.43}, "agreement": {"on_the_sign": "they agree", "spread_eV": 0.5, "spread_as_percent_of_the_mean_size": 11}}, "explaining_quantities": {"about": "These are for the first supercell, and the charges that came out stable, except those whose energy is only an estimate. Each functional relaxes from the last one's structure, and stops once it's predicted to gain under 8 meV more (16 in r²SCAN, after its first step), so distances may be a few hundredths of an Å off its own minimum, or still the last one's. One k-point can split bonds that should be equal, by as much as 6% for a soft centre in a narrow gap, and so a splitting of that size doesn't show a real distortion. A guest's move off its site may be false too. Orbitals are Kohn–Sham ones at the supercell's one k-point, which misses the band edges, and count from that functional's own valence-band top with no correction for the cell's charge, so they aren't transition levels. The nearest atoms needn't all be bonded.", "host_band_edges_on_r²SCAN's_structure_with_the_mean_potentials_aligned": {"r²SCAN": {"valence_band_top_eV": 0.0, "conduction_band_bottom_eV": 4.94}, "HSE06": {"valence_band_top_eV": -0.61, "conduction_band_bottom_eV": 5.17}}, "host_static_permittivity_in_r²SCAN_principal_values": [5.0, 5.1, 8.9], "r²SCAN": {"moments_and_shares": "within VASP's atomic spheres", "nearest_atoms_of_the_replaced_atom_Å": {"N": [1.21, 1.21]}, "by_charge": {"+2": {"nearest_atoms_Å": {"N": [1.71, 1.73, 2.1]}, "guest_off_its_site_Å": 1.09, "largest_move_of_a_host_atom_Å": 0.62, "the_cell's_moment_μB": 1, "moment_on_the_guest_μB": 0.31, "highest_filled_orbital": {"eV": -0.06, "percent_on_the_guest": 3}, "lowest_empty_orbital": {"eV": 0.56, "percent_on_the_guest": 49}}, "+1": {"nearest_atoms_Å": {"N": [1.72, 1.72]}, "guest_off_its_site_Å": 0.87, "largest_move_of_a_host_atom_Å": 0.72, "the_cell's_moment_μB": 0, "highest_filled_orbital": {"eV": 0.23, "percent_on_the_guest": 55}, "lowest_empty_orbital": {"eV": 1.59, "percent_on_the_guest": 58}}, "0": {"nearest_atoms_Å": {"N": [1.73, 1.81, 2.09], "C": [2.03]}, "guest_off_its_site_Å": 1.17, "largest_move_of_a_host_atom_Å": 0.62, "the_cell's_moment_μB": 1, "moment_on_the_guest_μB": 0.34, "highest_filled_orbital": {"eV": 0.67, "percent_on_the_guest": 28}, "lowest_empty_orbital": {"eV": 1.7, "percent_on_the_guest": 55}}, "-1": {"nearest_atoms_Å": {"N": [1.7, 1.8]}, "guest_off_its_site_Å": 0.87, "largest_move_of_a_host_atom_Å": 2.13, "the_cell's_moment_μB": 0, "highest_filled_orbital": {"eV": 0.63, "percent_on_the_guest": 61}, "lowest_empty_orbital": {"eV": 3.33, "percent_on_the_guest": 48}}, "-2": {"nearest_atoms_Å": {"N": [1.78, 1.82], "C": [1.99]}, "guest_off_its_site_Å": 1.16, "largest_move_of_a_host_atom_Å": 0.6, "the_cell's_moment_μB": 1, "moment_on_the_guest_μB": 0.54, "highest_filled_orbital": {"eV": 2.44, "percent_on_the_guest": 57}, "lowest_empty_orbital": {"eV": 3.65, "percent_on_the_guest": 65}}, "-4": {"nearest_atoms_Å": {"C": [1.96, 2.18], "N": [1.98, 2.03, 2.32]}, "guest_off_its_site_Å": 1.79, "largest_move_of_a_host_atom_Å": 1.24, "the_cell's_moment_μB": 1, "moment_on_the_guest_μB": 0.47, "highest_filled_orbital": {"eV": 3.04, "percent_on_the_guest": 52}, "lowest_empty_orbital": {"eV": 4.0, "percent_on_the_guest": 60}}}}, "HSE06": {"moments_and_shares": "Hirshfeld's and Voronoi's, in our DFT code", "nearest_atoms_of_the_replaced_atom_Å": {"N": [1.2, 1.2]}, "by_charge": {"+1": {"nearest_atoms_Å": {"N": [1.69, 1.69]}, "guest_off_its_site_Å": 0.88, "largest_move_of_a_host_atom_Å": 0.72, "the_cell's_moment_μB": 0, "highest_filled_orbital": {"eV": 0.12, "percent_on_the_guest": 31}, "lowest_empty_orbital": {"eV": 2.69, "percent_on_the_guest": 43}}, "0": {"nearest_atoms_Å": {"N": [1.7, 1.8, 2.07], "C": [2.01]}, "guest_off_its_site_Å": 1.18, "largest_move_of_a_host_atom_Å": 0.64, "the_cell's_moment_μB": 1, "moment_on_the_guest_μB": 0.35, "highest_filled_orbital": {"eV": 0.79, "percent_on_the_guest": 17}, "lowest_empty_orbital": {"eV": 2.66, "percent_on_the_guest": 38}}, "-1": {"nearest_atoms_Å": {"N": [1.66, 1.79]}, "guest_off_its_site_Å": 0.61, "largest_move_of_a_host_atom_Å": 1.73, "the_cell's_moment_μB": 0, "highest_filled_orbital": {"eV": 0.98, "percent_on_the_guest": 40}, "lowest_empty_orbital": {"eV": 4.98, "percent_on_the_guest": 34}}, "-2": {"nearest_atoms_Å": {"N": [1.75, 1.8], "C": [1.98]}, "guest_off_its_site_Å": 1.17, "largest_move_of_a_host_atom_Å": 0.58, "the_cell's_moment_μB": 1, "moment_on_the_guest_μB": 0.55, "highest_filled_orbital": {"eV": 2.45, "percent_on_the_guest": 40}, "lowest_empty_orbital": {"eV": 4.73, "percent_on_the_guest": 48}}, "-3": {"nearest_atoms_Å": {"N": [1.8, 1.97], "C": [2.01]}, "guest_off_its_site_Å": 1.09, "largest_move_of_a_host_atom_Å": 1.25, "the_cell's_moment_μB": 2, "moment_on_the_guest_μB": 1.21, "highest_filled_orbital": {"eV": 3.17, "percent_on_the_guest": 43}, "lowest_empty_orbital": {"eV": 4.97, "percent_on_the_guest": 52}}, "-4": {"nearest_atoms_Å": {"C": [1.93, 2.17], "N": [1.96, 2.02, 2.26]}, "guest_off_its_site_Å": 1.79, "largest_move_of_a_host_atom_Å": 1.25, "the_cell's_moment_μB": 1, "moment_on_the_guest_μB": 0.5, "highest_filled_orbital": {"eV": 3.07, "percent_on_the_guest": 32}, "lowest_empty_orbital": {"eV": 4.91, "percent_on_the_guest": 40}}}}, "DD-RSH-CAM": {"moments_and_shares": "Hirshfeld's and Voronoi's, in our DFT code", "nearest_atoms_of_the_replaced_atom_Å": {"N": [1.19, 1.19]}, "by_charge": {"+2": {"nearest_atoms_Å": {"N": [1.65, 1.72, 2.06]}, "guest_off_its_site_Å": 1.05, "largest_move_of_a_host_atom_Å": 0.63, "the_cell's_moment_μB": 1, "moment_on_the_guest_μB": 0.25, "highest_filled_orbital": {"eV": -0.09, "percent_on_the_guest": 0}, "lowest_empty_orbital": {"eV": 2.78, "percent_on_the_guest": 38}}, "+1": {"nearest_atoms_Å": {"N": [1.68, 1.7]}, "guest_off_its_site_Å": 1.0, "largest_move_of_a_host_atom_Å": 0.6, "the_cell's_moment_μB": 0, "highest_filled_orbital": {"eV": -0.01, "percent_on_the_guest": 25}, "lowest_empty_orbital": {"eV": 4.16, "percent_on_the_guest": 45}}, "0": {"nearest_atoms_Å": {"N": [1.77, 1.77]}, "guest_off_its_site_Å": 1.08, "largest_move_of_a_host_atom_Å": 0.42, "the_cell's_moment_μB": 3, "moment_on_the_guest_μB": 1.41, "highest_filled_orbital": {"eV": 1.28, "percent_on_the_guest": 41}, "lowest_empty_orbital": {"eV": 5.4, "percent_on_the_guest": 45}}, "-1": {"nearest_atoms_Å": {"N": [1.65, 1.78]}, "guest_off_its_site_Å": 0.55, "largest_move_of_a_host_atom_Å": 1.67, "the_cell's_moment_μB": 0, "highest_filled_orbital": {"eV": 1.14, "percent_on_the_guest": 28}, "lowest_empty_orbital": {"eV": 6.73, "percent_on_the_guest": 34}}, "-2": {"nearest_atoms_Å": {"N": [1.74, 1.8], "C": [1.96]}, "guest_off_its_site_Å": 1.18, "largest_move_of_a_host_atom_Å": 0.55, "the_cell's_moment_μB": 1, "moment_on_the_guest_μB": 0.58, "highest_filled_orbital": {"eV": 2.42, "percent_on_the_guest": 33}, "lowest_empty_orbital": {"eV": 6.67, "percent_on_the_guest": 47}}, "-3": {"nearest_atoms_Å": {"N": [1.79, 1.97], "C": [2.02]}, "guest_off_its_site_Å": 1.11, "largest_move_of_a_host_atom_Å": 1.24, "the_cell's_moment_μB": 2, "moment_on_the_guest_μB": 1.27, "highest_filled_orbital": {"eV": 2.95, "percent_on_the_guest": 40}, "lowest_empty_orbital": {"eV": 6.91, "percent_on_the_guest": 49}}, "-4": {"nearest_atoms_Å": {"C": [1.93, 2.18], "N": [1.95, 2.04, 2.23]}, "guest_off_its_site_Å": 1.82, "largest_move_of_a_host_atom_Å": 1.24, "the_cell's_moment_μB": 1, "moment_on_the_guest_μB": 0.54, "highest_filled_orbital": {"eV": 3.08, "percent_on_the_guest": 27}, "lowest_empty_orbital": {"eV": 6.63, "percent_on_the_guest": 40}}}}}, "structure": {"host": {"relaxed_in": "r²SCAN", "relaxed_by": "our DFT code", "cell": {"a": 5.467, "b": 13.926, "c": 4.85}, "sites": [["Si", "8b", 0.097, 0.2023, 0], ["C", "4a", 0, 0, 0.0491], ["N", "8b", 0.0282, 0.0856, 0.0553], ["N", "8b", 0.1257, 0.228, 0.6543]], "starting_structure": "a calculated one from the Materials Project"}, "defect_in_r²SCAN": {"supercell_vectors_Å": [[10.935, 0.0, 0.0], [5.467, -6.963, -7.274], [5.467, 6.963, -7.274]], "the_16_nearest_atoms_from_the_guest_by_charge_Å": {"+2": [["N", -0.66, -1.53, 0.41], ["N", -0.24, 1.12, 1.3], ["N", 1.53, 0.65, -1.28], ["C", 2.18, -0.42, -1.49], ["Si", 0.03, 2.82, 0.72], ["N", 0.12, 2.86, -0.99], ["Si", 1.62, 2.45, -1.74], ["N", 2.67, -1.48, -1.62], ["Si", -1.08, -3.27, 0.6], ["C", -3.21, -0.37, -1.56], ["N", -3.03, -1.56, -1.5], ["N", 1.53, 3.08, 1.43], ["N", 2.0, 0.88, 3.08], ["N", -3.35, 0.83, -1.56], ["C", 2.23, -0.29, 3.24], ["C", -0.54, -0.38, -3.92]], "+1": [["N", 0.33, 1.61, -0.51], ["N", 0.84, -1.39, -0.56], ["N", -1.5, -0.78, 1.38], ["C", -2.13, 0.27, 1.64], ["Si", 0.03, -2.91, -0.94], ["Si", -1.59, -2.6, 1.46], ["N", -1.51, -3.04, -0.19], ["Si", 1.04, 3.16, -0.91], ["N", -2.61, 1.34, 1.83], ["C", 3.25, 0.2, 1.77], ["N", -2.0, -0.99, -3.02], ["N", -0.13, -3.02, 2.24], ["C", -2.17, 0.2, -3.07], ["N", 3.09, 1.4, 1.82], ["N", 3.4, -0.99, 1.8], ["N", -0.2, -3.07, -2.61]], "0": [["N", 0.74, 1.45, 0.59], ["N", 0.73, -1.46, 0.79], ["C", -1.58, 0.15, -1.26], ["N", -1.21, -1.13, -1.28], ["N", -2.36, 0.99, -1.77], ["Si", 0.28, -3.09, 0.59], ["Si", 1.36, 3.05, 0.57], ["Si", -1.32, -2.8, -1.79], ["N", 0.1, -3.47, -1.07], ["C", -1.88, -0.01, 3.21], ["N", 3.27, 1.25, -1.47], ["N", -1.23, -3.35, 1.37], ["C", 3.5, 0.07, -1.56], ["N", -1.78, -1.21, 3.17], ["N", 1.56, 3.42, -1.08], ["N", -1.22, 3.61, -1.07]], "-1": [["N", -1.04, 1.05, 0.85], ["N", 0.43, -1.66, -0.54], ["Si", 0.91, 2.14, -0.63], ["Si", -0.01, -3.3, -0.7], ["N", -0.18, 3.39, 0.04], ["C", -2.51, -0.71, 2.21], ["N", -2.14, -1.84, 2.07], ["N", 2.49, 2.51, 0.07], ["N", 1.14, 2.52, -2.33], ["C", -2.26, -0.57, -2.9], ["N", 3.03, 0.6, 2.09], ["Si", -2.66, 2.03, 1.7], ["N", -2.89, 0.43, 2.37], ["N", -2.44, 0.62, -2.85], ["C", 3.22, -0.59, 2.0], ["N", 1.19, 2.66, 2.5]], "-2": [["N", -0.46, -1.48, -0.87], ["N", -0.98, 1.49, -0.37], ["C", 1.52, -0.04, 1.28], ["N", 1.71, 1.22, 1.65], ["N", 2.21, -1.07, 1.71], ["Si", -0.35, 2.9, -0.99], ["Si", -1.28, -2.9, -1.05], ["Si", 1.36, 2.8, 1.35], ["N", 1.2, 3.29, -0.31], ["C", 1.9, 0.0, -3.25], ["Si", 2.42, -2.67, 1.38], ["N", 1.77, 1.2, -3.25], ["C", -3.57, -0.01, 1.61], ["N", -0.14, 3.3, 2.12], ["N", -3.43, -1.2, 1.64], ["N", 2.06, -1.19, -3.23]], "-4": [["C", -1.87, 0.09, 0.57], ["N", 0.17, -1.09, -1.65], ["N", 1.19, 1.49, -0.7], ["C", 0.34, 0.04, 2.15], ["N", -1.85, -1.22, 0.69], ["N", 0.33, -1.14, 2.76], ["N", -2.81, 0.97, 0.73], ["N", 0.51, 1.14, 2.86], ["Si", -0.16, -2.67, -1.96], ["Si", -1.77, -2.85, 0.43], ["C", 3.32, 0.01, 0.84], ["Si", 1.02, 2.76, -1.82], ["Si", 2.41, 2.6, 0.29], ["N", 3.28, 1.21, 0.91], ["N", -0.33, -3.45, 1.19], ["N", 3.46, -1.19, 0.86]]}}}, "notes": {"on all the methods": ["Charges from +3 to −5 were calculated, in a supercell of 84 atoms whose images lie 10.9 Å apart. There, at one mean-value k-point, away from Γ, VASP relaxed 153 defect structures with PBEsol, and then, with r²SCAN, the best at each charge that the defect held. A relaxation stops, often at its first step in the second functional, once it is predicted to gain under 4 meV more in the first or 8 meV in the second (16 after its first step), and that gain is counted. One that runs out of steps may have up to 50 meV left. The size correction (after Kumagai and Oba) uses a static permittivity of 5.0 to 8.9 by axis. Of the structures in PBEsol, 84 began from random distortions, at charges of +2, +1, 0, −1, −2, −3 and −4. Where PBEsol left other forms near the best there, the lowest few were relaxed in r²SCAN too. Last, seven in PBEsol began from the best structure of a nearby charge. That stage, with its finds carried to nearby charges, lowered the first supercell's own state by 0.10 eV at +1, 0.49 eV at 0, 0.18 eV at −1, 0.23 eV at −2, 0.08 eV at −4 and 0.35 eV at −5. Since the first supercell's size can decide between close structures, five more of them, at charges of +2, −1, −2 and −3, were relaxed in r²SCAN in a larger one too. No clearly lower state came of that.", "Only the nearest neighbours are listed, so longer bonds may be left out.", "Every value leaves out spin–orbit coupling, which in r²SCAN hardly changes the host's gap. It is strong in the 5d shell of Ir, so any level or spin that involves that shell is less sure.", "The host was relaxed with its symmetry kept. On a coarser k-mesh that both codes took, VASP's gap with the supercell's PAW files differs from our DFT code's in HSE06 by +0.001 eV (+0.0%), and in DD-RSH-CAM by +0.026 eV (+0.4%).", "DD-RSH-CAM's share of exact exchange comes from the electronic permittivity in r²SCAN, and wasn't made self-consistent. Fitted to the screening in the random-phase approximation on r²SCAN's bands, its inverse range is 1.31 Å⁻¹.", "The search can still miss a lower structure. In 91 settled defects of a random sample, twelve further random starting structures at each charge that they held lowered the least energy at some Fermi level by over 0.1 eV in 11, in r²SCAN's first supercell. The median of those falls was 0.4 eV (17% of the gap), and the largest 1.9 eV. Counting unstable charges too, 27 of 424 states fell by over 0.1 eV. This record's values include no such further random structures.", "At a charge of +1, 0, −1, −2, −4 and −5, the stage with random starts replaced the search's earlier state, for a gain of under 0.5 eV. That earlier state may not have gone on to any larger supercell or hybrid, where it could be the lower. ", "To scale any error here, 0.1 eV is 1.7% of this crystal's gap in HSE06. The tests and other runs of ours that the methods' notes cite mostly used earlier builds of the programs."], "on r²SCAN": ["Aligned by the mean electrostatic potential, HSE06's valence-band top lies 0.61 eV below r²SCAN's, and its conduction-band bottom 0.23 eV above r²SCAN's, whose gap is 4.94 eV with the supercell's settings. Unless it is said below, a deep level stays put while those edges move, so its depth changes by that edge's shift.", "With r²SCAN, VASP also relaxed the states that are stable or nearly so in a larger supercell, of 168 atoms whose images lie 13.9 Å apart, and corrected them likewise. That changed their energies by −0.07 eV at +2, −0.04 eV at +1, −0.06 eV at 0, +0.04 eV at −1, +0.04 eV at −2, +0.08 eV at −3 and −0.06 eV at −4. The results include those changes, while the structures and the relaxation that follows a capture are the first cell's. Any other charge takes the change of the nearest one that was repeated. Counting from the valence-band top, the first cell alone gave (+2/+1) at 0.07 eV; (+1/0) at 1.71 eV; (0/−1) at 2.47 eV; (−1/−2) at 4.09 eV; (−2/−3) at 5.49 eV; (−3/−4) at 5.62 eV.", "The level (−2/−4) takes more than one electron at once, but there the charge −3 lies 0.03 eV higher, so near that a negative U isn't shown.", "At a charge of −1, it has 2 N at 1.70 to 1.80 Å, where C had 2 N at 1.20 Å, and lies 0.9 Å off the site, and one N atom has moved 2.1 Å away from the defect's site. At a charge of −2, with one unpaired electron and 63% of the atoms' spin on one Ir, it has 2 N at 1.78 to 1.82 Å and 1 C at 1.99 Å, where C had 2 N at 1.20 Å, and lies 1.2 Å off the site. At a charge of 0, with one unpaired electron and 77% of the atoms' spin on one Ir and one N, it has 3 N at 1.73 to 2.09 Å and 1 C at 2.03 Å, where C had 2 N at 1.20 Å, and lies 1.2 Å off the site. At a charge of +1, it has 2 N at 1.72 Å, where C had 2 N at 1.20 Å, and lies 0.9 Å off the site, and 2 N atoms have moved 0.6 to 0.7 Å off their sites. At a charge of +2, with one unpaired electron and 65% of the atoms' spin on one Ir and one N, it has 2 N at 1.72 Å, where C had 2 N at 1.20 Å, and lies 1.1 Å off the site.", "By these energies the crystal can't form from N₂ at 1000 K and 1 bar (−1.03 eV for N), so, of the growths that its competing phases allow, the one that needs the least of that gas is taken, whether or not it is the best. These energies put the crystal 82 meV per atom above its competing phases of other formulas, so it is taken as level with them, which narrows the chemical potentials' range or fixes them.", "At a charge of 0 the defect can capture an electron from the conduction-band bottom, which frees 3.21 eV. The atoms then rearrange, by 21.8 amu^½ Å in mass-weighted distance, and give 0.82 eV to phonons, so the emission peaks at 2.39 eV. Of that relaxation, 0.35 eV is the correction for the cell's size, mostly for the ions' polarisation beyond it. The motion and its forces are only those within the cell. An atom moves by 1.5 Å or more, even to the nearest copy of the final structure. Any error in HSE06's gap passes into these energies. One pair of parabolas doesn't describe so long a move, so the phonons' energy, the Huang–Rhys factor and the barrier can't be trusted. This isn't the light of a transition within Ir's own d or f shells, which wasn't calculated. The electron is taken from its band's edge, though by this method it first traps itself in this crystal, by 1.38 eV, which would lower the zero-phonon line by as much. In our tests of an earlier version of this method in GaN, emission peaks were 0.15 to 0.9 eV too low, or 4 to 26% of its gap.", "Where Ir has a partly filled d or f shell, its levels are less sure, since r²SCAN misplaces such a shell. That near the valence-band top, and at so high a charge, (+2/+1) may not lie in the gap at all, given the error of the correction for the cell's size. That near the conduction-band bottom, and at so high a charge, (−2/−4) may not lie in the gap at all, given the error of the correction for the cell's size.", "With the Fermi level less than 0.06 eV below the conduction-band bottom its energy is below zero, so it would form until it had pushed the Fermi level back. No growth is in equilibrium with so unstable a crystal. ", "The supercell's shape and volume were held, and the strain around this Ir reaches its images, so the formation energies may be too high or too low.", "At a charge of +3, where it isn't stable, the last carriers may be the band's own, which only so small a cell holds near the defect. The size correction reaches 6.2 eV in the first supercell, so the energy at a charge of +3, −3, −4 and −5 is less sure. The level (+2/+1) lies inside r²SCAN's own valence band, and would leave the gap if it moved with that edge to HSE06's. By this method, the last hole at a charge of +2 is bound hardly more deeply, if at all, than one that traps itself in the perfect crystal, which gains 0.30 eV with its self-interaction avoided. So it may belong or pass to the host, and that charge may not be stable. By this method, the last electron at a charge of −4 is bound hardly more deeply, if at all, than one that traps itself in the perfect crystal, which gains 1.38 eV with its self-interaction avoided. So it may belong or pass to the host, and that charge may not be stable. Its structure at a charge of −4 isn't described here, and may differ by bonds that are broken or made. HSE06 often makes so wide a gap too narrow, by a few tenths of an eV or, in the widest, by over 2 eV, so levels may lie further from one edge or both than is given, and one just inside the true gap may be missed. The edges' error also passes into the formation energies of charged states, and of those with a shallow or localised carrier.", "The chemical potentials rest on energies at 0 K in r²SCAN, by our DFT code, of the elements, the host and any competing phases, each relaxed within its symmetry and searched for lower magnetic states in small cells. Those phases were picked from lists of known and predicted crystals by earlier calculations and learned potentials' estimates, so one may have been missed. Unmeasured cells that seem to be only the host with a little of the guest weren't counted."], "on HSE06": ["Our DFT code then relaxed the perfect cell and 17 of the defect's structures in HSE06, on the same lattice. The perfect cell's atoms moved by up to 0.01 Å, which gained 0.07 eV, and the defect's structures were given the same moves beforehand. The valence-band top and the gap of 5.78 eV are HSE06's by our DFT code for the crystal's own cell, whose atoms were relaxed likewise, but on a k-mesh and with its symmetry kept. That widened the gap by 0.01 eV.", "At each structure's end our DFT code searched for a lower electronic state, with the net spin free. The atoms were held in that search, so it can miss a state that is lower only once they have moved. For the states that count it found none more than 0.03 eV lower.", "At a charge of +2 the defect was also relaxed from the structure and spin that it first had in DD-RSH-CAM, which gave no clearly lower state that it holds tightly. At a charge of +1 the defect was also relaxed from the structure and spin that it first had in DD-RSH-CAM, which gave no clearly lower state that it holds tightly. At a charge of 0 the defect was also relaxed from the structure and spin that it first had in DD-RSH-CAM, which gave no clearly lower state that it holds tightly. At a charge of −1 the defect was also relaxed from the structure and spin that it first had in DD-RSH-CAM, which gave no clearly lower state that it holds tightly. At a charge of +1 the defect was also relaxed from this hybrid's state at a charge of 0, with a further hole put on another N nearby, which gave no clearly lower state with that hole trapped.", "With r²SCAN, VASP also relaxed the states that are stable or nearly so in a larger supercell, of 168 atoms whose images lie 13.9 Å apart, and corrected them likewise. That changed their energies by −0.07 eV at +2, −0.04 eV at +1, −0.06 eV at 0, +0.04 eV at −1, +0.04 eV at −2, +0.08 eV at −3 and −0.06 eV at −4. HSE06 wasn't run in that cell, and its energies at those charges are given the same changes. Any other charge takes the change of the nearest one that was repeated.", "As the Fermi level rises through the gap, the defect's charge goes from +1 to 0, then −1, then −2, then −3, then −4. (+1/0) lies 1.85 eV above the valence-band top and 3.93 eV below the conduction-band bottom. (0/−1) lies 2.36 eV above the valence-band top and 3.42 eV below the conduction-band bottom. (−1/−2) lies 4.16 eV above the valence-band top and 1.63 eV below the conduction-band bottom. (−2/−3) lies 5.46 eV above the valence-band top and 0.33 eV below the conduction-band bottom. (−3/−4) lies 5.58 eV above the valence-band top and 0.20 eV below the conduction-band bottom.", "Counting from the valence-band top, the study from r²SCAN's energies, in HSE06's gap of 5.77 eV on r²SCAN's structure, has (+2/+1) at 0.10 eV; (+1/0) at 1.69 eV; (0/−1) at 2.56 eV; (−1/−2) at 4.10 eV; (−2/−4) at 5.50 eV.", "At a charge of −1, it has 2 N at 1.66 to 1.79 Å, where C had 2 N at 1.20 Å, and lies 0.6 Å off the site, and one N atom has moved 1.7 Å off its site. At a charge of 0, with one unpaired electron and 72% of the atoms' spin on one N and one Ir, it has 3 N at 1.70 to 2.07 Å and 1 C at 2.01 Å, where C had 2 N at 1.20 Å, and lies 1.2 Å off the site. At a charge of −2, with one unpaired electron and 52% of the atoms' spin on one Ir, it has 2 N at 1.75 to 1.80 Å and 1 C at 1.98 Å, where C had 2 N at 1.20 Å, and lies 1.2 Å off the site. At a charge of +1, it has 2 N at 1.69 Å, where C had 2 N at 1.20 Å, and lies 0.9 Å off the site, and 2 N atoms have moved 0.6 to 0.7 Å off their sites. At a charge of −3, with two unpaired electrons and 60% of the atoms' spin on one Ir, it has 2 N at 1.80 to 1.97 Å and 1 C at 2.01 Å, where C had 2 N at 1.20 Å, and lies 1.1 Å off the site, and one N atom has moved 1.2 Å away from the defect's site.", "At a charge of −5 it can rearrange, but the best such structure that was found misses being stable by 0.80 eV where it comes nearest: it has 2 C at 1.89 to 2.14 Å and 3 N at 2.06 to 2.26 Å, where C had 2 N at 1.20 Å, and lies 1.9 Å off the site, and one N atom has moved 1.2 Å away from the defect's site.", "The defect's own relaxation in HSE06 gained 0.11 eV at +3, 0.07 eV at +2, 0.05 eV at +1, 0.05 eV at 0, 0.16 eV at −1, 0.03 eV at −2, 0.04 eV at −3, 0.05 eV at −4 and 0.05 eV at −5.", "At a charge of 0 the defect can capture an electron from the conduction-band bottom, which frees 3.42 eV. The atoms then rearrange, by 20.4 amu^½ Å in mass-weighted distance, and give 0.93 eV to phonons, so the emission peaks at 2.48 eV. Of that relaxation, 0.30 eV is the correction for the cell's size, mostly for the ions' polarisation beyond it. The motion and its forces are only those within the cell. An atom moves by 1.5 Å or more, even to the nearest copy of the final structure. Any error in HSE06's gap passes into these energies. So this capture's relaxation may include a step from one well to another, which one pair of parabolas doesn't describe, and no phonon energy, Huang–Rhys factor, barrier or width is given. This isn't the light of a transition within Ir's own d or f shells, which wasn't calculated. This hybrid's light, as it's calculated here, wasn't checked against measurement.", "Where Ir has a partly filled d or f shell, its levels are less sure, since its starting structures and spins come from semilocal functionals, and a hybrid too can misplace such a shell. That near the conduction-band bottom, and at so high a charge, (−3/−4) may not lie in the gap at all, given the error of the correction for the cell's size.", "The charge −3 is stable by only 0.06 eV, which is within this method's error, so it may not be stable at all. In the study in r²SCAN, the last electron at a charge of −3 and −4 is bound hardly more deeply, if at all, than one that traps itself in the perfect crystal, which gains 1.38 eV with its self-interaction avoided. So it may belong or pass to the host, and those charges may not be stable. HSE06 often makes so wide a gap too narrow, by a few tenths of an eV or, in the widest, by over 2 eV, so levels may lie further from one edge or both than is given, and one just inside the true gap may be missed.", "The search can miss holes that are trapped on separate anions, and the hybrid was given a further start for them only where its notes say so, on one choice of atoms. So a state with several holes may lie lower than any here, by some tenths of an eV or more, which would move or add levels on the valence band's side.", "A further hole began with its spin parallel to the others. "], "on DD-RSH-CAM": ["Our DFT code then relaxed the perfect cell and 17 of the defect's structures in DD-RSH-CAM, on the same lattice. The perfect cell's atoms moved by up to 0.05 Å, which gained 0.36 eV, and the defect's structures were given the same moves beforehand. The valence-band top and the gap of 7.46 eV are DD-RSH-CAM's by our DFT code for the crystal's own cell, whose atoms were relaxed likewise, but on a k-mesh and with its symmetry kept. That widened the gap by 0.04 eV. DD-RSH-CAM's share of exact exchange falls from 100% at short range to 30% at long range, which is the inverse of the crystal's electronic permittivity, and is half way between at 0.4 Å.", "At each structure's end our DFT code searched for a lower electronic state, with the net spin free. The atoms were held in that search, so it can miss a state that is lower only once they have moved. At a charge of +1 the state that counts is that search's, with opposed moments and no net spin, and lies 0.07 eV below the state with no net spin from which the search began, which is part of its gain on relaxing.", "At a charge of +2 the defect was also relaxed from the structure and spin that it first had in HSE06, which gave no clearly lower state that it holds tightly. At a charge of +1 the defect was also relaxed from the structure and spin that it first had in HSE06, which gave no clearly lower state that it holds tightly. At a charge of −1 the defect was also relaxed from the structure and spin that it first had in HSE06, which gave no clearly lower state that it holds tightly. At a charge of −2 the defect was also relaxed from this hybrid's state at a charge of −3, with a further hole put on another N nearby, which gave no clearly lower state with that hole trapped. At a charge of +1 the defect was also relaxed from this hybrid's state at a charge of 0, with a further hole put on another N nearby, which gave no clearly lower state with that hole trapped.", "With r²SCAN, VASP also relaxed the states that are stable or nearly so in a larger supercell, of 168 atoms whose images lie 13.9 Å apart, and corrected them likewise. That changed their energies by −0.07 eV at +2, −0.04 eV at +1, −0.06 eV at 0, +0.04 eV at −1, +0.04 eV at −2, +0.08 eV at −3 and −0.06 eV at −4. DD-RSH-CAM wasn't run in that cell, and its energies at those charges are given the same changes. Any other charge takes the change of the nearest one that was repeated.", "As the Fermi level rises through the gap, the defect's charge goes from +2 to +1, then 0, then −1, then −2, then −3, then −4. (+2/+1) lies 0.55 eV above the valence-band top and 6.91 eV below the conduction-band bottom. (+1/0) lies 2.64 eV above the valence-band top and 4.81 eV below the conduction-band bottom. (0/−1) lies 3.56 eV above the valence-band top and 3.89 eV below the conduction-band bottom. (−1/−2) lies 4.96 eV above the valence-band top and 2.50 eV below the conduction-band bottom. (−2/−3) lies 6.19 eV above the valence-band top and 1.27 eV below the conduction-band bottom. (−3/−4) lies 7.02 eV above the valence-band top and 0.44 eV below the conduction-band bottom.", "Counting from the valence-band top, the study from r²SCAN's energies, in HSE06's gap of 5.8 eV, has (+2/+1) at 0.10 eV; (+1/0) at 1.69 eV; (0/−1) at 2.56 eV; (−1/−2) at 4.10 eV; (−2/−4) at 5.50 eV. That puts (+2/+1) 5.67 eV, (+1/0) 4.08 eV, (0/−1) 3.21 eV, (−1/−2) 1.67 eV and (−2/−4) 0.27 eV below HSE06's conduction-band bottom.", "At a charge of −1, it has 2 N at 1.65 to 1.78 Å, where C had 2 N at 1.19 Å, and lies 0.6 Å off the site, and one N atom has moved 1.7 Å off its site. At a charge of 0, with three unpaired electrons and 87% of the atoms' spin on one Ir and two N, it has 2 N at 1.77 Å, where C had 2 N at 1.19 Å, and lies 1.1 Å off the site. At a charge of −2, with one unpaired electron and 53% of the atoms' spin on one Ir, it has 2 N at 1.74 to 1.80 Å and 1 C at 1.96 Å, where C had 2 N at 1.19 Å, and lies 1.2 Å off the site. At a charge of +1, it has 2 N at 1.69 Å, where C had 2 N at 1.19 Å, and lies 1.0 Å off the site. At a charge of −3, with two unpaired electrons and 63% of the atoms' spin on one Ir, it has 2 N at 1.79 to 1.97 Å and 1 C at 2.02 Å, where C had 2 N at 1.19 Å, and lies 1.1 Å off the site, and one N atom has moved 1.2 Å away from the defect's site.", "At a charge of −5 it can rearrange, but the best such structure that was found misses being stable by 0.04 eV where it comes nearest: it has 2 C at 1.88 to 2.15 Å and 3 N at 2.06 to 2.23 Å, where C had 2 N at 1.19 Å, and lies 1.9 Å off the site, and one N atom has moved 1.2 Å away from the defect's site.", "The defect's own relaxation in DD-RSH-CAM gained 0.40 eV at +3, 0.27 eV at +2, 0.27 eV at +1, 0.45 eV at 0, 0.41 eV at −1, 0.11 eV at −2, 0.23 eV at −3, 0.25 eV at −4 and 0.27 eV at −5.", "At a charge of −2 the defect can capture a hole from the valence-band top, which frees 4.96 eV. The atoms then move, by 15.0 amu^½ Å in mass-weighted distance, and give 1.15 eV to phonons, so the emission peaks at 3.81 eV. Of that relaxation, 0.26 eV is the correction for the cell's size, mostly for the ions' polarisation beyond it. The motion and its forces are only those within the cell. Any error in DD-RSH-CAM's gap passes into these energies. So this capture's relaxation may include a step from one well to another, which one pair of parabolas doesn't describe, and no phonon energy, Huang–Rhys factor, barrier or width is given. This isn't the light of a transition within Ir's own d or f shells, which wasn't calculated. This hybrid's light, as it's calculated here, wasn't checked against measurement.", "Where Ir has a partly filled d or f shell, its levels are less sure, since its starting structures and spins come from semilocal functionals, and a hybrid too can misplace such a shell.", "In the study in r²SCAN, the last hole at a charge of +2 is bound hardly more deeply, if at all, than one that traps itself in the perfect crystal, which gains 0.30 eV with its self-interaction avoided. So it may belong or pass to the host, and that charge may not be stable. In the study in r²SCAN, the last electron at a charge of −3 and −4 is bound hardly more deeply, if at all, than one that traps itself in the perfect crystal, which gains 1.38 eV with its self-interaction avoided. So it may belong or pass to the host, and those charges may not be stable.", "The search can miss holes that are trapped on separate anions, and the hybrid was given a further start for them only where its notes say so, on one choice of atoms. So a state with several holes may lie lower than any here, by some tenths of an eV or more, which would move or add levels on the valence band's side.", "A further hole began with its spin parallel to the others. "]}, "run_times": ["HSE06 single point, with a search for lower states, in our DFT code, 2 runs (84 atoms): 257 to 262 s each on 8 vCPUs (AMD EPYC, Intel Xeon).", "HSE06 relaxation, with a search for lower states, in our DFT code, 18 runs (84 atoms): 236 to 4,713 s each on 8 vCPUs (AMD EPYC, Intel Xeon).", "HSE06 band edges of the host in our DFT code (14 atoms): 15 s on 16 vCPUs (AMD EPYC).", "HSE06 relaxation of the host's own cell in our DFT code (14 atoms): 46 s on 8 vCPUs (Intel Xeon).", "HSE06 band edges of the host in our DFT code (14 atoms): 40 s on 8 vCPUs (AMD EPYC).", "DD-RSH-CAM single point, with a search for lower states, in our DFT code, 2 runs (84 atoms): 202 to 283 s each on 8 vCPUs (AMD EPYC).", "DD-RSH-CAM relaxation, with a search for lower states, in our DFT code, 20 runs (84 atoms): 471 to 9,547 s each on 8 vCPUs (AMD EPYC, Intel Xeon).", "DD-RSH-CAM band edges of the host in our DFT code (14 atoms): 22 s on 16 vCPUs (AMD EPYC).", "DD-RSH-CAM relaxation of the host's own cell in our DFT code (14 atoms): 86 s on 8 vCPUs (AMD EPYC).", "DD-RSH-CAM band edges of the host in our DFT code (14 atoms): 120 s on 8 vCPUs (Intel Xeon).", "HSE06 single point of a reference in our DFT code, 2 runs (1 to 4 atoms): 26 to 52 s each on 8 vCPUs (AMD EPYC).", "r²SCAN single point, with a search for lower states, in our DFT code, 7 runs (84 atoms): 45 to 197 s each on 8 vCPUs (AMD EPYC, Intel Xeon).", "r²SCAN single point of a reference in our DFT code, 2 runs (1 to 4 atoms): 4 to 5 s each on 8 vCPUs (AMD EPYC).", "G₀W₀ of the host in our DFT code (14 atoms): 13 s on 16 vCPUs (AMD EPYC).", "G₀W₀ of a doped supercell in our DFT code, 2 runs (84 atoms): 80 to 81 s each on 16 vCPUs (AMD EPYC)."]}